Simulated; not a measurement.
{"formula": "La2Ir4InGe3", "space_group": "P-4m2", "property": "orbital make-up of the electronic states", "method": {"name": "r²SCAN, with Löwdin's projections of the states", "program": "our DFT code", "known_error": "In our tests on 61 crystals, our DFT code and VASP agreed within 0.05 eV on a centre and 1 point on a share nine times in ten, but another choice of orbitals often changes a share by 10 to 60% of itself, and typically moves a centre by 0.1 eV, or by 0.3 for an early metal's d and 0.7 for a metal's p."}, "notes": ["Our DFT code projects the states on free atoms' orbitals, made orthogonal by Löwdin's method, and our own script averages over energy, so counts and shares are approximate.", "A shell's centre is the mean energy of the middle 80% of its filled states, over all its element's atoms, and its marks are the means around their 10% and 90% points. Its count includes its share of the bonds, so a formally empty shell has one too.", "Energies are from the Fermi level, and states are counted down to −12 eV, or −17 for La 5d, In 5s, In 5p, Ge 4s and Ge 4p. A shell may have gaps between its marks, so its centre is a mean and needn't be a level. Weight in a distant band can pull a mark far out, and the centre too.", "Densities of states are of both spins, and are converged to about 5%, except beside narrow peaks and in dips. Those at the Fermi level are averaged over about 0.1 eV, so beside a steep edge they take in its tail.", "The rest of the states lies in shells that aren't named, such as most elements' outer s, or in no orbital, as between the atoms. Most metals' empty p shells aren't projected on, so their neighbours' counts and shares take in part of that weight.", "The d shell of La is wide enough to take in part of the neighbours' states, so its weight in the filled states and at the Fermi level can be too high.", "The f shell of La is empty in the free atom, so its count is mixed in from other states, and its weight in the filled states and at the Fermi level depends much on the projection.", "These states are calculated without spin–orbit coupling, which would split In 5p and Ir 5d."], "structure": {"cell": {"a": 4.274, "c": 10.617}, "sites": [["La", "2g", 0, 0.5, 0.2467], ["Ir", "1a", 0, 0, 0], ["Ir", "1b", 0.5, 0.5, 0], ["Ir", "2g", 0, 0.5, 0.6461], ["In", "1c", 0.5, 0.5, 0.5], ["Ge", "1d", 0, 0, 0.5], ["Ge", "2g", 0, 0.5, 0.8763]], "relaxed_in": "r²SCAN", "starting_structure": "a calculated one from the Alexandria database"}, "values": {"filled_shells": {"La 5d": {"electrons_per_atom": 2.1, "centre_eV": -2.86, "lower_mark_eV": -7.8, "upper_mark_eV": -0.3}, "La 4f": {"electrons_per_atom": 0.2, "centre_eV": -1.95, "lower_mark_eV": -4.7, "upper_mark_eV": -0.2}, "Ir 5d": {"electrons_per_atom": 8.1, "centre_eV": -2.83, "lower_mark_eV": -5.0, "upper_mark_eV": -1.3}, "In 5s": {"electrons_per_atom": 1.1, "centre_eV": -6.3, "lower_mark_eV": -9.4, "upper_mark_eV": -1.8}, "In 5p": {"electrons_per_atom": 2.0, "centre_eV": -3.98, "lower_mark_eV": -9.9, "upper_mark_eV": -0.5}, "Ge 4s": {"electrons_per_atom": 1.4, "centre_eV": -9.39, "lower_mark_eV": -10.6, "upper_mark_eV": -3.8}, "Ge 4p": {"electrons_per_atom": 2.8, "centre_eV": -3.94, "lower_mark_eV": -6.4, "upper_mark_eV": -0.9}}, "states_at_the_fermi_level_per_eV_per_atom": 0.61, "mean_states_per_eV_per_atom_in_ranges_from_the_fermi_level": {"−1.5 to 0 eV": 0.51, "−0.3 to 0 eV": 0.64, "0 to 0.3 eV": 0.48, "0 to 1.5 eV": 0.51}, "shares_at_the_fermi_level_percent": {"Ir 5d": 33, "La 5d": 24, "Ge 4p": 21, "In 5p": 8, "La 4f": 3, "Ge 4s": 2, "In 5s": 1, "the rest": 7}, "states_at_the_fermi_level_per_eV_per_atom_of_its_element": {"La 5d": 0.73, "La 4f": 0.1, "Ir 5d": 0.51, "In 5s": 0.058, "In 5p": 0.51, "Ge 4s": 0.047, "Ge 4p": 0.42}}, "ground_state": {"method": "r²SCAN", "program": "our DFT code", "energy_above_hull_meV_per_atom": 27, "magnetic_order": "none"}, "notes_on_the_results": {"notes": ["Within 1.5 eV of the Fermi level the density of states, per eV and atom and averaged over about 0.1 eV, is highest (0.83) at the lower end of that range. Within 1.5 eV of the Fermi level it is lowest (0.33) at +0.40 eV."]}, "run_times": {"this_property": ["Our DFT code, r²SCAN single point with density of states (10 atoms, 256 k-points, 1,575-point k-mesh for the density of states): 29 s on 16 vCPUs (AMD EPYC)."]}}